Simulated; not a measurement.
{"formula": "KNa2YSi6O15", "space_group": "Imma", "property": "point defect", "of": {"defect": "Dy on Na's site"}, "method": {"name": "DD-RSH-CAM supercell at one k-point, with the atoms held where r²SCAN left them after a search in PBEsol, and corrected for its size, with the 4f electrons of Dy held in the core, as many as Dy³⁺ has", "program": "VASP 6.6.1, with our DFT code for the band gap and the permittivities, and pydefect 0.10.1 for the correction", "known_error": "This sort of defect wasn't checked systematically, but donors' levels deeper than 0.1 eV were 0.4 eV from measured ones on average, and anion vacancies' 0.2 eV; any level at which the 4f shell of Dy gains or loses an electron is missing, and so is any charge that needs one."}, "notes": ["Charges from +2 to 0 were calculated, in a supercell of 100 atoms whose images lie 10.1 Å apart. There, at one mean-value k-point, away from Γ, VASP relaxed eleven defect structures with PBEsol, and then, with r²SCAN, the best at each charge that the defect held. A relaxation stops, often at its first step in the second functional, once it is predicted to gain under 4 meV more in the first or 8 meV in the second, and that gain is counted. One that runs out of steps may have up to 50 meV left. The size correction (after Kumagai and Oba) uses a static permittivity of 5.8 to 7.6 by axis.", "Only the nearest neighbours are listed, so longer bonds may be left out.", "In our tests on nine oxides of Zn, Cd or main-group metals, DD-RSH-CAM's gap was always wider than the measured one, by 0.7 eV on average. So this gap may be too wide, and levels may lie nearer one edge or both than is given.", "The remaining notes are on the crystal's structure and ground state.", "The gap in r²SCAN is typically 20 to 30% too narrow, by our tests."], "caution": "Some of these results are doubtful; see the notes after them.", "values": {"host_band_gap_eV": 9.59, "stable_charges": [2, 1, 0], "further_charges_may_be_stable": true, "transition_levels": [{"charges": "+2/+1", "above_valence_band_eV": 7.7, "below_conduction_band_eV": 1.89}, {"charges": "+1/0", "above_valence_band_eV": 7.96, "below_conduction_band_eV": 1.63}]}, "structure": {"cell": {"a": 8.567, "b": 14.973, "c": 10.611}, "sites": [["K", "4e", 0, 0.25, 0.1803], ["Na", "8g", 0.25, 0.508, 0.25], ["Y", "4a", 0, 0, 0], ["Si", "8h", 0, 0.15, 0.7154], ["Si", "16j", 0.1722, 0.1456, 0.4686], ["O", "4e", 0, 0.25, 0.7749], ["O", "8h", 0, 0.0724, 0.8163], ["O", "8h", 0, 0.1202, 0.408], ["O", "8i", 0.2043, 0.25, 0.429], ["O", "16j", 0.1526, 0.1391, 0.6218], ["O", "16j", 0.1906, 0.0862, 0.0847]], "relaxed_in": "r²SCAN", "starting_structure": "a calculated one from the Materials Project"}, "ground_state": {"method": "r²SCAN", "program": "our DFT code", "energy_above_hull_meV_per_atom": 0, "magnetic_order": "none"}, "notes_on_the_results": {"notes": ["VASP then ran DD-RSH-CAM on three of the defect's structures and on the perfect cell, with the atoms held. Those are the states that were stable in r²SCAN or might become so, and the hybrid hasn't tested any other charge. The valence-band top is the perfect cell's highest level, moved by r²SCAN's step from its k-point to the true top, and the gap of 9.6 eV is DD-RSH-CAM's by our DFT code. DD-RSH-CAM's share of exact exchange falls from 100% at short range to 41% at long range, which is the inverse of the crystal's electronic permittivity, and is half way between at 0.4 Å.", "As the Fermi level rises through the gap, the defect's charge goes from +2 to +1, then 0. (+2/+1) lies 7.70 eV above the valence-band top and 1.89 eV below the conduction-band bottom. (+1/0) lies 7.96 eV above the valence-band top and 1.63 eV below the conduction-band bottom. No negative state was found to be stable in the gap.", "Counting from the valence-band top, the study from r²SCAN's energies, in HSE06's gap of 6.7 eV, has (+2/0) at 5.67 eV. That puts (+2/0) 1.04 eV below HSE06's conduction-band bottom.", "At a charge of +2, it has 6 O at 2.19 to 2.41 Å, where Na had 6 O at 2.31 to 2.53 Å. At a charge of +1, with one unpaired electron and 85% of the atoms' spin on one Dy, it has 6 O at 2.24 to 2.54 Å, where Na had 6 O at 2.31 to 2.53 Å. At a charge of 0, it has 6 O at 2.20 to 2.71 Å, where Na had 6 O at 2.31 to 2.53 Å, and 2 O atoms have moved 0.7 to 0.8 Å away from the defect's site.", "At a charge of 0, DD-RSH-CAM leaves a force of 0.9 eV/Å, net of any in the perfect cell, on an atom, so that state might gain up to some tenths of an eV by relaxing.", "The 4f electrons of Dy are held in the core, so any band edge, level or trapping that they would bring is left out. No run was made at a negative charge, since the search stops where PBEsol shows no level of the defect's own for more electrons, so such a state isn't ruled out."]}, "run_times": {"this_property": ["Our DFT code, r²SCAN DFPT permittivity and Born charges with their ground state (50 atoms, 16 k-points, further k-points of its own for the field's response): 48 s on 16 vCPUs (Intel Xeon).", "Our DFT code, RPA@r²SCAN dielectric matrix at one q-point with its ground state (50 atoms, 1 k-point, 2,839 empty bands, 100 eV screening cutoff): 2.4 min on 16 vCPUs (Intel Xeon).", "Our DFT code, DD-RSH-CAM single point (50 atoms, 16 k-points): 98 s on 32 vCPUs (AMD EPYC).", "Our DFT code, DD-RSH-CAM's screened stand-in single point with band energies (50 atoms, 16 k-points, bands at 2 k-points): 4.2 min on 32 vCPUs (Intel Xeon).", "Our DFT code, r²SCAN single point (50 atoms, 16 k-points): 23 s on 4 vCPUs (AMD EPYC).", "Our DFT code, HSE06 single point with band energies (50 atoms, 16 k-points, bands at 2 k-points): 3.1 min on 32 vCPUs (AMD EPYC).", "Our DFT code, r²SCAN single point with band energies (50 atoms, 36 k-points, bands at 4 k-points): 26 s on 16 vCPUs (AMD EPYC).", "Our DFT code, r²SCAN DFPT Γ-point phonons, permittivity and Born charges with their ground state (50 atoms, 16 k-points, further k-points of its own for the field's response): 2.2 min on 16 vCPUs (AMD EPYC).", "pydefect, finite-size charge corrections, 10 runs: 2 to 4 s each on 4 vCPUs (AMD EPYC), summing to 30 s.", "Its runs, timed or not, include those on the perfect crystal, and the semilocal search for the defect's structures."]}}